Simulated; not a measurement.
{"formula": "Cu2AuAl", "space_group": "P4/mmm", "property": "Bader charges", "method": {"name": "r²SCAN, with Bader's analysis of the density", "program": "our DFT code", "known_error": "In our tests on over 100 crystals, our DFT code's and VASP's mean charges of an element differed by 0.01 e in the median, and by about 0.3 e at most, in perchlorates, where our DFT code's match a calculation with all the electrons."}, "notes": ["A Bader charge is not an oxidation state: in a salt it's usually smaller, and in an alloy it also counts how the atoms share the space.", "Our own script averages the atoms' charges, and gives any maximum of the density on a bond between two like atoms of a non-metal or metalloid to those atoms.", "Electrons between the atoms, as in an electride, count as an atom's unless the density has a maximum there.", "The values leave out spin–orbit coupling."], "caution": "The crystal's structure or ground state is in some doubt; see the notes after the results.", "values": {"mean_charges_e": {"Cu": -0.11, "Au": -1.43, "Al": 1.66}, "mean_basin_volumes_Å3": {"Cu": 12.7, "Au": 21.7, "Al": 7.5}}, "structure": {"cell": {"a": 3.782, "c": 3.822}, "sites": [["Cu", "2e", 0, 0.5, 0.5], ["Au", "1a", 0, 0, 0], ["Al", "1c", 0.5, 0.5, 0]], "relaxed_in": "r²SCAN", "starting_structure": "a calculated one from the Alexandria database"}, "ground_state": {"method": "r²SCAN", "program": "our DFT code", "energy_above_hull_meV_per_atom": 23, "magnetic_order": "none"}, "notes_on_the_results": {"notes": ["The remaining notes are on the crystal's structure and ground state.", "The crystal lies 23 meV per atom above another structure of this formula, one built by analogy with a form of Cu₂AuGa, in space group Pmmn."]}, "run_times": {"this_property": ["Our DFT code, r²SCAN single point with Bader charges (4 atoms, 3,920 k-points): 23 s on 4 vCPUs (Intel Xeon)."]}}